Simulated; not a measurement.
{"formula": "Nb4Co5Sb5", "space_group": "I-4", "property": "elastic stiffness", "method": {"name": "r²SCAN, from the stresses under strains of about 1% with the atoms relaxed, at 0 K", "program": "dft", "known_error": "In our tests of r²SCAN on semiconductors and insulators without moments, the bulk modulus was typically 6% from the measured one (167 crystals), and the shear modulus 4%, mostly too high (57)."}, "notes": ["The constants are the independent ones, in Voigt's notation, with x along a and y in the plane of a and b.", "The first three moduli are a polycrystal's, as Hill's means of Reuss's and Voigt's bounds, and they give the sound speeds and the Debye temperature. The hydrostatic bulk modulus is a single crystal's, in the limit of zero pressure. The minimum conductivity is Cahill's estimate of what vibrations alone would carry in the same solid fully disordered, at high temperature, and isn't the crystal's.", "An elastically stable crystal can still have unstable vibrations.", "The values leave out spin–orbit coupling."], "caution": "The crystal's structure or ground state is in some doubt; see the notes after the results.", "values": {"bulk_modulus_GPa": 152, "shear_modulus_GPa": 83.1, "young_modulus_GPa": 211, "poisson_ratio": 0.27, "elastically_stable": true, "elastic_constants_GPa": {"C11": 266, "C12": 95.4, "C13": 90.9, "C33": 285, "C44": 78.8, "C66": 79.7, "C16": 5.3}, "density_g_per_cm3": 8.32, "hydrostatic_bulk_modulus_GPa": 152, "bulk_modulus_bounds_GPa": [152, 152], "shear_modulus_bounds_GPa": [82.9, 83.4], "universal_anisotropy_index": 0.03, "bulk_over_shear_modulus": 1.83, "young_moduli_along_x_y_z_GPa": [217, 217, 239], "linear_compressibilities_along_x_y_z_per_TPa": [2.25, 2.25, 2.08], "longitudinal_sound_speed_km_per_s": 5.62, "transverse_sound_speed_km_per_s": 3.16, "mean_sound_speed_km_per_s": 3.52, "debye_temperature_K": 398, "minimum_lattice_thermal_conductivity_W_per_m_K": 0.96}, "measured": ["Measured on Nb0.8CoSb (alloy, F-43m): Debye temperature 385 K (98% dense, from elastic constants, tabulated with the ultrasonic sound velocity).", "Measured on Nb0.8CoSb (alloy, F-43m): mean speed of sound 3.312 km/s (98% dense, 295 K, normal and shear ultrasonic measurements)."], "structure": {"cell": {"a": 9.275, "c": 5.918}, "sites": [["Nb", "8g", 0.0964, 0.199, 0.2553], ["Co", "2a", 0, 0, 0], ["Co", "8g", 0.1075, 0.7132, 0.4776], ["Sb", "2c", 0, 0.5, 0.25], ["Sb", "8g", 0.0913, 0.218, 0.7562]], "relaxed_in": "r²SCAN", "starting_structure": "a calculated one from the Open Quantum Materials Database"}, "ground_state": {"method": "r²SCAN", "program": "dft", "energy_above_hull_meV_per_atom": 0, "magnetic_order": "none"}, "notes_on_the_results": {"notes": ["The remaining notes are on the crystal's structure and ground state.", "Without spin–orbit coupling, a narrow gap in r²SCAN of a compound of Sb, Te, Hg or Tl can be too wide as well as too narrow."]}, "run_times": {"this_property": ["r²SCAN relaxation in a fixed cell for the elastic constants, 5 runs (14 atoms, 96 k-points): from 9 s (1 step) to 46 s (4 steps) on 16 vCPUs (AMD EPYC), summing to 2.5 min."]}}